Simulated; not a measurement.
{"formula": "CaFeSi", "space_group": "P4/nmm", "property": "orbital make-up of the electronic states", "method": {"name": "r²SCAN, with Löwdin's projections of the states", "program": "our DFT code", "known_error": "In our tests on 61 crystals, our DFT code and VASP agreed within 0.05 eV on a centre and 1 point on a share nine times in ten, but another choice of orbitals often changes a share by 10 to 60% of itself, and typically moves a centre by 0.1 eV, or by 0.3 for an early metal's d and 0.7 for a metal's p."}, "notes": ["Our DFT code projects the states on free atoms' orbitals, made orthogonal by Löwdin's method, and our own script averages over energy, so counts and shares are approximate.", "A shell's centre is the mean energy of the middle 80% of its filled states, over all its element's atoms, and its marks are the means around their 10% and 90% points. Its count includes its share of the bonds, so a formally empty shell has one too.", "Energies are from the Fermi level, and states are counted down to −12 eV, or −17 for Si 3p. A shell may have gaps between its marks, so its centre is a mean and needn't be a level. Weight in a distant band can pull a mark far out, and the centre too.", "Densities of states are of both spins, and are converged to about 5%, except beside narrow peaks and in dips. Those at the Fermi level are averaged over about 0.1 eV, so beside a steep edge they take in its tail.", "The rest of the states lies in shells that aren't named, such as most elements' outer s, or in no orbital, as between the atoms. Most metals' empty p shells aren't projected on, so their neighbours' counts and shares take in part of that weight.", "The empty d shell of Ca is projected on for the shares, and not for the counts.", "The d shell of Ca is wide enough to take in part of the neighbours' states, so its weight at the Fermi level can be too high.", "The remaining notes are on the crystal's structure and ground state.", "r²SCAN puts the magnetic metals Cr, Fe and Co too low in energy beside many of their compounds, so one that has been made can seem unstable, most of all where that element is among its competing phases.", "r²SCAN can give a metal moments that are too large, or that the real one lacks, and can choose the wrong order."], "caution": "The crystal's structure or ground state is in some doubt; see the notes after the results.", "values": {"filled_shells": {"Fe 3d": {"electrons_per_atom": 6.8, "centre_eV": -2.53, "lower_mark_eV": -4.2, "upper_mark_eV": -0.6}, "Si 3p": {"electrons_per_atom": 3.8, "centre_eV": -2.66, "lower_mark_eV": -4.5, "upper_mark_eV": -0.9}}, "states_at_the_fermi_level_per_eV_per_atom": 0.093, "mean_states_per_eV_per_atom_in_ranges_from_the_fermi_level": {"−1.5 to 0 eV": 0.75, "−0.3 to 0 eV": 0.094, "0 to 0.3 eV": 0.22, "0 to 1.5 eV": 0.73}, "shares_at_the_fermi_level_percent": {"Fe 3d": 44, "Ca 3d": 29, "Si 3p": 15, "the rest": 12}, "states_at_the_fermi_level_per_eV_per_atom_of_its_element": {"Ca 3d": 0.08, "Fe 3d": 0.12, "Si 3p": 0.043}}, "structure": {"origin_choice": 2, "cell": {"a": 4.133, "c": 6.747}, "sites": [["Ca", "2c", 0.25, 0.25, 0.3273], ["Fe", "2a", 0.75, 0.25, 0], ["Si", "2c", 0.25, 0.25, 0.8124]], "relaxed_in": "r²SCAN", "starting_structure": "a calculated one, made by putting other elements into a structure from the Materials Project or the Crystallography Open Database and relaxing it with the learned potential PET-OMat"}, "ground_state": {"method": "r²SCAN", "program": "our DFT code", "energy_above_hull_meV_per_atom": 50, "magnetic_order": "antiferromagnetic"}, "notes_on_the_results": {"notes": ["Within 1.5 eV of the Fermi level the density of states, per eV and atom and averaged over about 0.1 eV, is highest (1.64) at −0.55 eV. It stays above half of that from −0.78 to −0.38 eV. Within 1.5 eV of the Fermi level it is lowest (0.083) at −0.10 eV.", "The remaining notes are on the crystal's structure and ground state.", "In its magnetic order, a distortion strains the crystal by up to 1.4%, which is averaged out in the structure that is given."]}, "run_times": {"this_property": ["Our DFT code, r²SCAN single point with density of states, 2 runs (12 atoms, 7×7×7 k-mesh, 13×13×13 k-mesh for the density of states, spin-polarised): 52 to 65 s each on 16 vCPUs (AMD EPYC).", "Of these, the runs added for the analysis of the shells (methods run: r²SCAN) used 14 vCPU-minutes.", "Of these, the runs added for the analysis of the Fermi level (methods run: r²SCAN) used 17 vCPU-minutes.", "A calculation may also rest on runs that weren't added for it."]}}